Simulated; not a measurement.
{"formula": "Ba2PtSn3", "space_group": "Pmm2", "property": "orbital make-up of the electronic states", "method": {"name": "r²SCAN, with Löwdin's projections of the states", "program": "our DFT code", "known_error": "In our tests on 61 crystals, our DFT code and VASP agreed within 0.05 eV on a centre and 1 point on a share nine times in ten, but another choice of orbitals often changes a share by 10 to 60% of itself, and typically moves a centre by 0.1 eV, or by 0.3 for an early metal's d and 0.7 for a metal's p."}, "notes": ["Our DFT code projects the states on free atoms' orbitals, made orthogonal by Löwdin's method, and our own script averages over energy, so counts and shares are approximate.", "A shell's centre is the mean energy of the middle 80% of its filled states, over all its element's atoms, and its marks are the means around their 10% and 90% points. Its count includes its share of the bonds, so a formally empty shell has one too.", "Energies are from the Fermi level, and states are counted down to −12 eV, or −17 for Ba 5p, Sn 5s and Sn 5p. A shell may have gaps between its marks, so its centre is a mean and needn't be a level. Weight in a distant band can pull a mark far out, and the centre too.", "Densities of states are of both spins, and are converged to about 5%, except beside narrow peaks and in dips. Those at the Fermi level are averaged over about 0.1 eV, so beside a steep edge they take in its tail.", "The rest of the states lies in shells that aren't named, such as most elements' outer s, or in no orbital, as between the atoms. Most metals' empty p shells aren't projected on, so their neighbours' counts and shares take in part of that weight.", "The empty d shell of Ba is projected on for the shares, and not for the counts.", "The d shell of Ba is wide enough to take in part of the neighbours' states, so its weight at the Fermi level can be too high.", "These states are calculated without spin–orbit coupling, which would split Ba 5p, Pt 5d and Sn 5p."], "values": {"filled_shells": {"Ba 5p": {"electrons_per_atom": 6.0, "centre_eV": -13.81, "lower_mark_eV": -13.9, "upper_mark_eV": -13.7}, "Pt 5d": {"electrons_per_atom": 9.3, "centre_eV": -2.83, "lower_mark_eV": -3.9, "upper_mark_eV": -1.6}, "Sn 5s": {"electrons_per_atom": 1.5, "centre_eV": -7.39, "lower_mark_eV": -9.2, "upper_mark_eV": -3.0}, "Sn 5p": {"electrons_per_atom": 3.2, "centre_eV": -2.32, "lower_mark_eV": -6.2, "upper_mark_eV": -0.4}}, "states_at_the_fermi_level_per_eV_per_atom": 0.45, "mean_states_per_eV_per_atom_in_ranges_from_the_fermi_level": {"−1.5 to 0 eV": 0.6, "−0.3 to 0 eV": 0.52, "0 to 0.3 eV": 0.38, "0 to 1.5 eV": 0.45}, "shares_at_the_fermi_level_percent": {"Sn 5p": 47, "Ba 5d": 32, "Pt 5d": 12, "Sn 5s": 2, "the rest": 6}, "states_at_the_fermi_level_per_eV_per_atom_of_its_element": {"Ba 5d": 0.44, "Pt 5d": 0.34, "Sn 5s": 0.022, "Sn 5p": 0.42}}, "structure": {"cell": {"a": 4.703, "b": 5.1, "c": 8.296}, "sites": [["Ba", "1a", 0, 0, 0], ["Ba", "1c", 0.5, 0, 0.4732], ["Pt", "1b", 0, 0.5, 0.3078], ["Sn", "1b", 0, 0.5, 0.6246], ["Sn", "1d", 0.5, 0.5, 0.1685], ["Sn", "1d", 0.5, 0.5, 0.8227]], "relaxed_in": "r²SCAN", "starting_structure": "a calculated one from the Alexandria database"}, "ground_state": {"method": "r²SCAN", "program": "our DFT code", "energy_above_hull_meV_per_atom": 34, "magnetic_order": "none"}, "notes_on_the_results": {"notes": ["Within 1.5 eV of the Fermi level the density of states, per eV and atom and averaged over about 0.1 eV, is highest (0.70) at the lower end of that range. Within 1.5 eV of the Fermi level it is lowest (0.32) at +0.75 eV."]}, "run_times": {"this_property": ["Our DFT code, r²SCAN single point with density of states, 2 runs (6 atoms, 280 k-points, 1,456-point k-mesh for the density of states): 25 to 38 s each on 16 vCPUs (AMD EPYC).", "Of these, the runs added for the analysis of the shells (methods run: r²SCAN) used 6.7 vCPU-minutes.", "Of these, the runs added for the analysis of the Fermi level (methods run: r²SCAN) used 10 vCPU-minutes.", "A calculation may also rest on runs that weren't added for it."]}}